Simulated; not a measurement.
{"formula": "BaCr2(P2O7)2", "space_group": "P-1", "property": "infrared spectrum", "method": {"name": "r²SCAN+U (U = 1 eV on Cr), from the harmonic vibrations at Γ and the Born charges, with those charges from Berry phases, and with the electronic permittivity in HSE06", "program": "dft", "known_error": "In our tests of r²SCAN on 200 measured infrared and Raman lines of 41 crystals, half of the frequencies were within 1.6% and nine in ten within 7%, soft ones worst, but no intensity was compared with a measurement; none of those tests was on a magnet."}, "notes": ["In our tests HSE06's electronic permittivity was 5% below the measured one in MnO, and 7 to 25% below PBEsol+U's in four oxides.", "By symmetry, the optical modes are 30Ag, seen in Raman spectra alone; and 30Au, seen in infrared spectra alone.", "Only a few kinds of bond are examined in naming a mode's motion, so it may also stretch others.", "The lines are at their harmonic, transverse frequencies. Stability away from Γ wasn't calculated. Intensities are areas, averaged over directions and for a mole of the formula as it's written. A relative one has the largest as 100, and is null where symmetry forbids the line. Only the main shares of the kinetic energy are given.", "The remaining notes are on the crystal's structure and ground state.", "In our tests on oxides, the gap in r²SCAN with a U missed measured ones by 0.5 eV on average, and was about as often too wide as too narrow.", "r²SCAN+U can choose the wrong magnetic order, or give one to a crystal that really has none."], "caution": "Some of these results are doubtful; see the notes after them.", "structure": {"cell": {"a": 6.151, "b": 6.2, "c": 7.812, "alpha": 96.53, "beta": 101.63, "gamma": 105.53}, "sites": [["Ba", "1a", 0, 0, 0], ["Cr", "2i", 0.3746, 0.6916, 0.2263], ["P", "2i", 0.181, 0.4619, 0.805], ["P", "2i", 0.4822, 0.2471, 0.3355], ["O", "2i", 0.0685, 0.684, 0.2703], ["O", "2i", 0.2138, 0.6395, 0.9675], ["O", "2i", 0.2574, 0.6019, 0.6559], ["O", "2i", 0.3156, 0.3649, 0.2386], ["O", "2i", 0.3297, 0.3028, 0.8398], ["O", "2i", 0.4314, 0.0193, 0.2155], ["O", "2i", 0.4664, 0.2329, 0.5226]], "relaxed_in": "r²SCAN+U (U = 1 eV on Cr)", "starting_structure": "a calculated one from the Materials Project"}, "values": {"infrared_active_lines": 30, "strongest_line_cm-1": 1073, "its_intensity_km_per_mol": 2371, "total_intensity_km_per_mol": 17751, "highest_polar_longitudinal_frequency_cm-1": 1291, "lines": [{"frequency_cm-1": 65, "symmetry": "Au", "relative_intensity": 2, "raman_active": false, "kinetic_energy": "Ba 76%"}, {"frequency_cm-1": 106, "symmetry": "Au", "relative_intensity": 4, "raman_active": false, "kinetic_energy": "Ba 75%"}, {"frequency_cm-1": 110, "symmetry": "Ag", "relative_intensity": null, "raman_active": true, "kinetic_energy": "O 59%, Cr 23%, P 18%"}, {"frequency_cm-1": 127, "symmetry": "Au", "relative_intensity": 3, "raman_active": false, "kinetic_energy": "Ba 69%, O 17%"}, {"frequency_cm-1": 129, "symmetry": "Ag", "relative_intensity": null, "raman_active": true, "kinetic_energy": "O 62%, P 20%, Cr 18%"}, {"frequency_cm-1": 163, "symmetry": "Ag", "relative_intensity": null, "raman_active": true, "kinetic_energy": "O 76%, P 17%", "motion": "turns P₂O₇ groups"}, {"frequency_cm-1": 182, "symmetry": "Ag", "relative_intensity": null, "raman_active": true, "kinetic_energy": "O 76%, P 15%"}, {"frequency_cm-1": 184, "symmetry": "Au", "relative_intensity": 0, "raman_active": false, "kinetic_energy": "O 80%", "motion": "turns P₂O₇ groups"}, {"frequency_cm-1": 186, "symmetry": "Ag", "relative_intensity": null, "raman_active": true, "kinetic_energy": "O 77%, P 16%"}, {"frequency_cm-1": 206, "symmetry": "Au", "relative_intensity": 0, "raman_active": false, "kinetic_energy": "O 77%, P 19%", "motion": "turns P₂O₇ groups"}, {"frequency_cm-1": 212, "symmetry": "Au", "relative_intensity": 0, "raman_active": false, "kinetic_energy": "O 92%", "motion": "bends P₂O₇ groups"}, {"frequency_cm-1": 216, "symmetry": "Ag", "relative_intensity": null, "raman_active": true, "kinetic_energy": "O 57%, P 26%, Cr 18%"}, {"frequency_cm-1": 229, "symmetry": "Ag", "relative_intensity": null, "raman_active": true, "kinetic_energy": "O 78%, P 20%"}, {"frequency_cm-1": 240, "symmetry": "Au", "relative_intensity": 1, "raman_active": false, "kinetic_energy": "O 81%", "motion": "bends P₂O₇ groups"}, {"frequency_cm-1": 251, "symmetry": "Ag", "relative_intensity": null, "raman_active": true, "kinetic_energy": "O 72%, Cr 18%", "motion": "bends P₂O₇ groups"}, {"frequency_cm-1": 253, "symmetry": "Au", "relative_intensity": 0, "raman_active": false, "kinetic_energy": "O 89%", "motion": "turns P₂O₇ groups"}, {"frequency_cm-1": 271, "symmetry": "Au", "relative_intensity": 2, "raman_active": false, "kinetic_energy": "O 70%, Cr 16%", "motion": "bends P₂O₇ groups"}, {"frequency_cm-1": 272, "symmetry": "Ag", "relative_intensity": null, "raman_active": true, "kinetic_energy": "O 62%, Cr 34%"}, {"frequency_cm-1": 301, "symmetry": "Ag", "relative_intensity": null, "raman_active": true, "kinetic_energy": "O 57%, Cr 25%, P 18%"}, {"frequency_cm-1": 310, "symmetry": "Au", "relative_intensity": 4, "raman_active": false, "kinetic_energy": "O 83%", "motion": "bends P₂O₇ groups"}, {"frequency_cm-1": 324, "symmetry": "Ag", "relative_intensity": null, "raman_active": true, "kinetic_energy": "O 71%, Cr 23%", "motion": "bends P₂O₇ groups"}, {"frequency_cm-1": 340, "symmetry": "Au", "relative_intensity": 12, "raman_active": false, "kinetic_energy": "O 77%, Cr 15%", "motion": "bends P₂O₇ groups"}, {"frequency_cm-1": 347, "symmetry": "Au", "relative_intensity": 12, "raman_active": false, "kinetic_energy": "O 72%, Cr 17%", "motion": "bends P₂O₇ groups"}, {"frequency_cm-1": 351, "symmetry": "Ag", "relative_intensity": null, "raman_active": true, "kinetic_energy": "O 80%, P 19%", "motion": "bends P₂O₇ groups"}, {"frequency_cm-1": 360, "symmetry": "Au", "relative_intensity": 22, "raman_active": false, "kinetic_energy": "Cr 46%, O 43%"}, {"frequency_cm-1": 364, "symmetry": "Ag", "relative_intensity": null, "raman_active": true, "kinetic_energy": "O 67%, Cr 27%", "motion": "bends P₂O₇ groups"}, {"frequency_cm-1": 393, "symmetry": "Au", "relative_intensity": 21, "raman_active": false, "kinetic_energy": "O 57%, Cr 36%"}, {"frequency_cm-1": 413, "symmetry": "Ag", "relative_intensity": null, "raman_active": true, "kinetic_energy": "O 74%, Cr 19%", "motion": "bends P₂O₇ groups"}, {"frequency_cm-1": 419, "symmetry": "Ag", "relative_intensity": null, "raman_active": true, "kinetic_energy": "O 67%, Cr 26%", "motion": "bends P₂O₇ groups"}, {"frequency_cm-1": 422, "symmetry": "Au", "relative_intensity": 30, "raman_active": false, "kinetic_energy": "O 73%, Cr 23%", "motion": "bends P₂O₇ groups"}, {"frequency_cm-1": 434, "symmetry": "Au", "relative_intensity": 3, "raman_active": false, "kinetic_energy": "O 86%", "motion": "bends P₂O₇ groups"}, {"frequency_cm-1": 447, "symmetry": "Ag", "relative_intensity": null, "raman_active": true, "kinetic_energy": "O 90%", "motion": "bends P₂O₇ groups"}, {"frequency_cm-1": 493, "symmetry": "Au", "relative_intensity": 8, "raman_active": false, "kinetic_energy": "O 61%, P 30%", "motion": "bends P₂O₇ groups"}, {"frequency_cm-1": 517, "symmetry": "Au", "relative_intensity": 9, "raman_active": false, "kinetic_energy": "O 74%", "motion": "bends P₂O₇ groups"}, {"frequency_cm-1": 525, "symmetry": "Ag", "relative_intensity": null, "raman_active": true, "kinetic_energy": "O 72%, P 21%", "motion": "bends P₂O₇ groups"}, {"frequency_cm-1": 528, "symmetry": "Ag", "relative_intensity": null, "raman_active": true, "kinetic_energy": "O 76%", "motion": "bends P₂O₇ groups"}, {"frequency_cm-1": 554, "symmetry": "Au", "relative_intensity": 44, "raman_active": false, "kinetic_energy": "O 64%, P 28%", "motion": "bends P₂O₇ groups"}, {"frequency_cm-1": 562, "symmetry": "Ag", "relative_intensity": null, "raman_active": true, "kinetic_energy": "O 63%, P 31%", "motion": "bends P₂O₇ groups"}, {"frequency_cm-1": 582, "symmetry": "Ag", "relative_intensity": null, "raman_active": true, "kinetic_energy": "O 73%, P 26%", "motion": "bends P₂O₇ groups"}, {"frequency_cm-1": 583, "symmetry": "Au", "relative_intensity": 8, "raman_active": false, "kinetic_energy": "O 70%, P 29%", "motion": "bends P₂O₇ groups"}, {"frequency_cm-1": 591, "symmetry": "Au", "relative_intensity": 19, "raman_active": false, "kinetic_energy": "O 76%, P 22%", "motion": "bends P₂O₇ groups"}, {"frequency_cm-1": 607, "symmetry": "Ag", "relative_intensity": null, "raman_active": true, "kinetic_energy": "O 82%", "motion": "bends P₂O₇ groups"}, {"frequency_cm-1": 630, "symmetry": "Au", "relative_intensity": 3, "raman_active": false, "kinetic_energy": "O 72%, P 24%", "motion": "bends P₂O₇ groups"}, {"frequency_cm-1": 637, "symmetry": "Ag", "relative_intensity": null, "raman_active": true, "kinetic_energy": "O 69%, P 25%", "motion": "bends P₂O₇ groups"}, {"frequency_cm-1": 768, "symmetry": "Au", "relative_intensity": 15, "raman_active": false, "kinetic_energy": "O 50%, P 50%", "motion": "stretches P–O symmetrically"}, {"frequency_cm-1": 779, "symmetry": "Ag", "relative_intensity": null, "raman_active": true, "kinetic_energy": "O 54%, P 46%", "motion": "stretches P–O symmetrically"}, {"frequency_cm-1": 930, "symmetry": "Au", "relative_intensity": 92, "raman_active": false, "kinetic_energy": "O 78%, P 22%", "motion": "stretches P–O antisymmetrically"}, {"frequency_cm-1": 931, "symmetry": "Ag", "relative_intensity": null, "raman_active": true, "kinetic_energy": "O 77%, P 23%", "motion": "stretches P–O antisymmetrically"}, {"frequency_cm-1": 1007, "symmetry": "Au", "relative_intensity": 51, "raman_active": false, "kinetic_energy": "O 79%, P 21%", "motion": "stretches P–O"}, {"frequency_cm-1": 1012, "symmetry": "Ag", "relative_intensity": null, "raman_active": true, "kinetic_energy": "O 86%", "motion": "stretches P–O"}, {"frequency_cm-1": 1025, "symmetry": "Au", "relative_intensity": 62, "raman_active": false, "kinetic_energy": "O 81%, P 19%", "motion": "stretches P–O"}, {"frequency_cm-1": 1026, "symmetry": "Ag", "relative_intensity": null, "raman_active": true, "kinetic_energy": "O 70%, P 30%", "motion": "stretches P–O"}, {"frequency_cm-1": 1064, "symmetry": "Au", "relative_intensity": 91, "raman_active": false, "kinetic_energy": "O 72%, P 28%", "motion": "stretches P–O"}, {"frequency_cm-1": 1072, "symmetry": "Ag", "relative_intensity": null, "raman_active": true, "kinetic_energy": "O 58%, P 42%", "motion": "stretches P–O antisymmetrically"}, {"frequency_cm-1": 1073, "symmetry": "Au", "relative_intensity": 100, "raman_active": false, "kinetic_energy": "O 59%, P 41%", "motion": "stretches P–O antisymmetrically"}, {"frequency_cm-1": 1095, "symmetry": "Ag", "relative_intensity": null, "raman_active": true, "kinetic_energy": "O 69%, P 31%", "motion": "stretches P–O"}, {"frequency_cm-1": 1108, "symmetry": "Ag", "relative_intensity": null, "raman_active": true, "kinetic_energy": "O 67%, P 33%", "motion": "stretches P–O"}, {"frequency_cm-1": 1130, "symmetry": "Au", "relative_intensity": 80, "raman_active": false, "kinetic_energy": "O 64%, P 36%", "motion": "stretches P–O"}, {"frequency_cm-1": 1177, "symmetry": "Ag", "relative_intensity": null, "raman_active": true, "kinetic_energy": "O 61%, P 39%", "motion": "stretches P–O antisymmetrically"}, {"frequency_cm-1": 1233, "symmetry": "Au", "relative_intensity": 48, "raman_active": false, "kinetic_energy": "O 63%, P 37%", "motion": "stretches P–O antisymmetrically"}]}, "ground_state": {"method": "r²SCAN+U", "program": "dft", "energy_above_hull_meV_per_atom": 0, "magnetic_order": "antiferromagnetic"}, "notes_on_the_results": {"notes": ["The second strongest line, at 930 cm⁻¹, is 92% as strong as the strongest, so a small error could make them change places.", "The Born charges, as means over directions and each element's atoms, are 2.72 for Ba, 3.50 for Cr, 3.81 for P and −1.78 for O. A line's dipole needn't follow from the mean Born charges, since their principal values run from 2.05 to 3.15 for Ba, from 3.05 to 4.53 for P and from −3.35 to −0.82 for O."]}, "run_times": {"this_property": ["r²SCAN+U finite-difference Γ-point phonons with their ground state (42 atoms, 24 k-points, spin-polarised): 2.1 h on 16 vCPUs (AMD EPYC).", "r²SCAN+U single point with Berry-phase polarisation, 64 runs (42 atoms, 32 k-points, spin-polarised): 2.7 to 5.7 min each on 16 vCPUs, summing to 3.6 h.", "HSE06 single point (42 atoms, 9 k-points, spin-polarised): 37 s on 16 vCPUs (AMD EPYC).", "HSE06 DFPT permittivity and Born charges with their ground state (42 atoms, 9 k-points, spin-polarised): 21 min on 32 vCPUs (AMD EPYC).", "Together these used 103 vCPU-hours."]}}